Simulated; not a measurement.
{"property": "capture of carriers at a defect's level", "host": "zinc-blende GaAs", "formula": "GaAs", "space_group": "F-43m", "defect": "Ga on a site of As next to a vacancy of As", "symbol": "Ga_As–v_As", "level": "(-2/-3)", "series": ["Capture at the levels of Ga_As–v_As in zinc-blende GaAs", "Capture at the (-2/-3) level of Ga_As in zinc-blende GaAs, alone and with a neighbouring defect", "Capture at the (-2/-3) level of v_As in zinc-blende GaAs, alone and with a neighbouring defect"], "method": "Every value is calculated by DFT, and not measured, in our plane-wave PAW DFT code. Each is under its method's name: the screened hybrid HSE06; DD-r²SCAN, which is r²SCAN with a share of 1/ε∞ = 0.086 of unscreened exact exchange; the middle-range hybrid HISS; or plain r²SCAN, whose gap is too narrow. The cell has 216 sites, on r²SCAN's lattice, with one mean-value k-point and smooth cutoffs centred on 300 eV (HSE06 and HISS) and 360 eV (DD-r²SCAN and r²SCAN). The defect's runs and the band edges take large frozen cores for As. Each charge's start came from a search of many sites, shapes and spins in r²SCAN and HSE06, on an earlier build. HSE06 relaxed those starts. To find two states that a downhill path joins, one charge's structure is then given the other charge and relaxed. Each method relaxed both states at those spins, and followed each along the line through the minima, with closed shells kept unpolarised. Lower electronic states were searched for at both minima's structures, and not at the other points. The points take a looser SCF tolerance than the default, which moved a test's energy by under 0.2 meV. Where the carrier leaves its orbital on the defect, the difference of the two curves is extended as a straight line. Levels have Kumagai and Oba's correction (Phys. Rev. B 89, 195205), and count from that method's own band edges. The ions beyond the cell are added, as a second vibration that a point charge displaces, to the relaxation energies, Huang–Rhys factors, light, barriers and cross-sections. Cross-sections follow Alkauskas, Yan and Van de Walle (Phys. Rev. B 90, 075202), on each method's anharmonic curves. All take HSE06's electron–phonon coupling with the bands within 26 meV of the edge, uncorrected for the cell's charge, and a point charge's Sommerfeld factor at HSE06's harmonic mean mass. That analysis is by our own code. There is no spin–orbit coupling, dispersion term, vibrational entropy or narrowing of the gap by vibrations.", "lab_check": {"result": "This kind missed most of the marks that were set before it was compared with measurements. Only its levels passed. The figures are HSE06's, mostly for Si, Ge and GaN, and no gate oxide or silicon nitride was checked.", "levels": "Passed in HSE06 and DD-r²SCAN, and missed in the other two. 55 of 57 were found, and missed by 0.13 eV on average (10% of the gap), and by up to 0.67. DD-r²SCAN's missed by 0.13, HISS's by 0.18 and r²SCAN's by 0.28. Differences within a host missed by 0.14 eV, which is 90% of their mean size, though those over 0.2 eV had the right sign in 93% of pairs. The only three in oxides (Ga₂O₃ and ZnO) were all about 0.4 eV too shallow (34 to 71% of their depth). HSE06's gaps of GaN and AlN are 8% too narrow, and the other hybrids' 5 to 16% too wide. Oxides' gaps may be further off.", "relaxation_energies": "Missed. 20 were too large by 0.17 eV on average (53% of the measured mean), as an offset and not a factor, and the other hybrids' were larger still. In GaN about 0.07 eV of that comes from how the measured ones are defined. Changes within a host were good to 28%, and those over 0.1 eV had the right sign in 96% of pairs. Ten phonon energies were 37% too low, largely as they leave out the ions beyond the cell.", "light": "Missed. All 16 energies were too low, by 0.45 eV on average (17%; DD-r²SCAN's missed by 12% and HISS's by 11%) and by up to 1.3 in ZnO, though changes over 0.2 eV within a host all had the right sign. Ten widths in GaN were within 11% on average, but their order was unreliable.", "cross_sections": "Missed badly. 30 of 44 got a value. The 16 that release under three times their relaxation energy were off by a median factor of 10, and by up to 10⁵. The other 14 were off by a median factor of about 6,000, and by up to 10¹⁰ or more, nearly all too low, as were all 7 at attractive centres.", "barriers": "Missed. The cross-sections' own had a value for only 11, which missed by 0.02 eV on average, or as much as their size. Of the 16 classical barriers on the curves, 8 were under 0.1 eV, and the rest were 0.12 to 2.3 eV. So a high barrier or a small cross-section here doesn't show that the real capture is slow."}, "known_error": "A random sample, of 69 levels of 25 defects, was repeated in HSE06 in a cell about twice as large, at one k-point. In gaps over 2 eV the levels moved by 0.3% of the gap on average, the relaxation energies by 1.5% of their mean and the barriers by 5% of theirs. In narrower gaps those were 1.3%, 7% and 27%, the last mostly in a few cases. Cross-sections typically moved under twofold, but at worst by over 10⁵ (in Ge). By the later, fuller set of those repeats, about one in nine distances between the minima, and one in seven Huang–Rhys factors, moved by 10% or more. Searching 26 crossings in all coordinates changed their barriers by about 20% of their mean, and lowered 5 by over 0.1 eV. In a small cell, VASP's HSE06 repeated 172 sums of the two relaxation energies to 0.3% of their mean in the wider gaps, and to 0.5% in the narrower. In one more it ended in another electronic state, and was 55% higher. A barrier that rests on an extended curve is rough. Searching 61 defects again, with three times the random moves, found a lower state at 7 of their 183 stable charges (4%).", "definitions": "Q is the mass-weighted distance along the straight line from the higher charge's minimum (x = 0) to the lower's (x = 1). A charge's relaxation energy is its energy at the other's structure above its own minimum. Its phonon energy is from the cell's curvature along Q about that minimum, and its Huang–Rhys factor counts the phonons in its relaxation. A barrier on the curves is the least classical energy at which the two states meet, with the carrier at its band's edge. Tunnelling or a crossing off the line can make a real activation energy far lower, and a repulsive centre's field adds to it. Marcus's is (released − λ)²/4λ, for the mean relaxation energy λ, where the two are within twofold. A capture is inverted if it releases more than the final charge's relaxation energy. Light's energies are vertical ones, between the level and that band's edge. They're given where they lie in the gap and both charges keep the carrier on the defect, and don't show that it glows. A width is at half height, for a Gaussian. It takes one vibration along the line for all those in the cell, and so is narrower than they would give wherever soft and stiff ones both take part. A cross-section is for direct capture by many phonons alone, into one final structure, and is the coefficient over √(3kT/m), with the density-of-states mass. It leaves out capture through excited or hydrogen-like states, other vibrations, Auger capture and light, so a real one can be far larger. The carrier is taken to be in its band, though many oxides trap holes by themselves. A host's atom between the sites, with an empty site beside it, has sometimes just swung aside by about 1 Å, with its bonds whole. A small v is a vacancy.", "notes_with_values_in_HSE06_unless_they_name_another_method": ["Some of these results are doubtful; see the notes after them."], "band_gap_eV": {"HSE06": 1.35, "DD-r²SCAN": 1.35, "HISS": 1.72, "r²SCAN": 0.96}, "level_above_valence_band_eV": {"HSE06": 0.98, "DD-r²SCAN": 0.97, "HISS": 1.11, "r²SCAN": 0.78}, "distance_between_the_minima_u½Å": {"HSE06": 2.91, "DD-r²SCAN": 2.73, "HISS": 2.82, "r²SCAN": 2.55}, "longest_move_of_an_atom_Å": {"HSE06": 0.15, "DD-r²SCAN": 0.15, "HISS": 0.15, "r²SCAN": 0.14}, "part_of_each_relaxation_energy_from_ions_beyond_the_cell_eV": 0.01, "states": [{"charge": -2, "net_spin_μB": 1, "structure_in_HSE06": "One Ga lies 0.47 Å from a 4-fold site of As, with 4 Ga at 2.42 to 2.54 Å. A 4-fold site of As is empty, 3.55 Å from the Ga. Of the host's other atoms, these have drawn together: Ga–Ga from 4.01 to 2.77 Å and Ga–Ga from 4.01 to 2.73 Å.", "relaxation_energy_eV": {"HSE06": 0.17, "DD-r²SCAN": 0.15, "HISS": 0.21, "r²SCAN": 0.12}, "phonon_energy_meV": {"HSE06": 13, "DD-r²SCAN": 13, "HISS": 15, "r²SCAN": 12}, "Huang_Rhys_factor": {"HSE06": 12.0, "DD-r²SCAN": 11.0, "HISS": 14.0, "r²SCAN": 9.2}}, {"charge": -3, "net_spin_μB": 0, "structure_in_HSE06": "One Ga lies 0.39 Å from a 4-fold site of As, with 4 Ga at 2.40 to 2.50 Å. A 4-fold site of As is empty, 3.62 Å from the Ga. Of the host's other atoms, these have drawn together: Ga–Ga from 4.01 to 2.75 Å and Ga–Ga from 4.01 to 2.77 Å.", "relaxation_energy_eV": {"HSE06": 0.21, "DD-r²SCAN": 0.2, "HISS": 0.28, "r²SCAN": 0.16}, "phonon_energy_meV": {"HSE06": 14, "DD-r²SCAN": 15, "HISS": 18, "r²SCAN": 14}, "Huang_Rhys_factor": {"HSE06": 14.0, "DD-r²SCAN": 13.0, "HISS": 16.0, "r²SCAN": 11.0}}], "electron_capture": {"reaction": "Ga_As–v_As(-2) + e⁻ → Ga_As–v_As(-3)", "centre": "repulsive", "energy_released_eV": {"HSE06": 0.37, "DD-r²SCAN": 0.38, "HISS": 0.61, "r²SCAN": 0.17}, "barrier_on_the_curves_eV": {"HSE06": 0.02, "DD-r²SCAN": 0.03, "HISS": 0.08, "r²SCAN": 0.0}, "Marcus's_barrier_eV": {"HSE06": 0.04, "DD-r²SCAN": 0.06, "HISS": 0.13, "r²SCAN": 0.0}, "emitted_light_eV": {"HSE06": 0.16, "DD-r²SCAN": 0.18, "HISS": 0.33}, "its_width_at_0_K_eV": {"DD-r²SCAN": 0.14, "HISS": 0.17}, "absorbed_light_that_frees_the_carrier_eV": {"HSE06": 0.54, "DD-r²SCAN": 0.53, "HISS": 0.82, "r²SCAN": 0.29}, "direct_multiphonon_cross_section_at_300_K_cm²": {"HSE06": 5e-19, "DD-r²SCAN": 3.5e-19, "HISS": 7.8e-20, "r²SCAN": 6.6e-19}, "its_range_among_the_hybrids_in_decades": 0.8, "in_HSE06": {"coupling_eV_per_u½Å": 0.0006, "coupling_taken_at": "Ga_As–v_As(-3)", "Sommerfeld_factor_at_300_K": 0.064, "coefficient_at_300_K_cm³_per_s": 2.4e-11, "cross_section_cm²": {"150 K": 1.5e-19, "450 K": 7.4e-19}, "its_activation_energy_near_300_K_eV": 0.03}}, "hole_capture": {"reaction": "Ga_As–v_As(-3) + h⁺ → Ga_As–v_As(-2)", "centre": "attractive", "energy_released_eV": {"HSE06": 0.98, "DD-r²SCAN": 0.97, "HISS": 1.11, "r²SCAN": 0.78}, "barrier_rests_on_an_extended_curve_in": "HISS", "barrier_on_the_curves_eV": {"HSE06": "not found, as too few points count", "DD-r²SCAN": "not found, as too few points count", "HISS": "1.3 to 2.1, by where the extension begins", "r²SCAN": "not found, as too few points count"}, "Marcus's_barrier_eV": {"HSE06": 0.81, "DD-r²SCAN": 0.88, "HISS": 0.74, "r²SCAN": 0.75}, "emitted_light_eV": {"HSE06": 0.81, "DD-r²SCAN": 0.81, "HISS": 0.89, "r²SCAN": 0.66}, "its_width_at_0_K_eV": {"HSE06": 0.1, "DD-r²SCAN": 0.1, "HISS": 0.12, "r²SCAN": 0.09}, "absorbed_light_that_frees_the_carrier_eV": {"HSE06": 1.19, "DD-r²SCAN": 1.17, "HISS": 1.39, "r²SCAN": 0.94}, "no_cross_section": "The curves give none."}, "agreement_between_methods": {"the_level_lies": {"in the gap's upper half": "HSE06, DD-r²SCAN, HISS and r²SCAN"}, "the_electron's_capture_is": {"inverted": "HSE06, DD-r²SCAN, HISS and r²SCAN"}, "the_hole's_capture_is": {"inverted": "HSE06, DD-r²SCAN, HISS and r²SCAN"}, "range_of_λ_among_the_hybrids_as_percent_of_its_mean": 35}, "atoms_in_HSE06": {"orbital_that_takes_the_carrier": "By Löwdin's projections at x = 0.5 and one k-point, which can make like atoms differ, it has 19% on Ga1 (mostly p), 14% on Ga7 (mostly p), 7% on Ga8 (mostly p) and 5% on As3 (mostly p), and 12% on the half of the atoms that is furthest from the defect.", "bonds_and_near_distances_that_change_most_Å_from_-2_to_-3": ["Ga7–Ga1 2.535 → 2.395", "Ga2–Ga3 3.362 → 3.496", "Ga8–Ga1 2.537 → 2.461", "Ga5–Ga4 3.664 → 3.596", "Ga4–As2 2.707 → 2.761", "Ga4–Ga2 2.728 → 2.774", "Ga7–As4 2.447 → 2.490", "Ga8–As5 2.523 → 2.564", "Ga5–Ga2 3.501 → 3.526"], "shortest_distances_between_a_vacancy's_neighbours_Å": ["Ga–Ga 2.73 → 2.77 (4.01 in the perfect crystal)", "Ga–Ga 2.77 → 2.75 (4.01 in the perfect crystal)", "Ga–Ga 3.36 → 3.50 (4.01 in the perfect crystal)", "Ga–Ga 3.50 → 3.53 (4.01 in the perfect crystal)", "Ga–Ga 3.56 → 3.57 (4.01 in the perfect crystal)", "Ga–Ga 3.66 → 3.60 (4.01 in the perfect crystal)"], "columns": "atom | place at x = 0, in Å from the defect's middle | move to x = 1, in Å | moments at x = 0 and 1, in μB | Bader charges likewise", "nearest_atoms": ["Ga1 | -1.24 0.04 1.27 | -0.09 -0.02 0.01 | 0.20 0.00 | 0.01 0.03", "Ga2 | 0.24 1.29 -0.37 | -0.06 0.03 0.14 | 0.03 0.00 | 0.32 0.33", "Ga3 | 0.28 -1.53 -2.19 | -0.04 -0.04 -0.01 | 0.00 0.00 | 0.57 0.58", "Ga4 | 2.20 1.47 -2.27 | -0.05 -0.01 0.07 | 0.00 0.00 | 0.52 0.48", "Ga5 | 2.24 -1.58 -0.23 | -0.04 0.00 -0.03 | 0.01 0.00 | 0.58 0.57", "Ga6 | -0.17 -1.40 2.89 | -0.04 0.00 -0.02 | 0.01 0.00 | 0.52 0.51", "Ga7 | -3.00 -1.39 0.13 | 0.10 -0.02 0.05 | 0.17 0.00 | 0.58 0.51", "Ga8 | -2.88 1.28 2.76 | 0.10 0.06 0.00 | 0.07 0.00 | 0.54 0.52", "As1 | 1.22 2.77 1.48 | 0.03 0.06 0.01 | 0.04 0.00 | -0.80 -0.82", "As2 | 3.85 0.06 -3.88 | -0.01 0.01 0.01 | 0.00 0.00 | -0.79 -0.78", "As3 | -1.56 -2.89 -1.21 | -0.03 -0.05 -0.04 | 0.07 0.00 | -0.80 -0.82", "As4 | -4.43 -0.01 -1.30 | 0.02 -0.05 0.02 | 0.02 0.00 | -0.82 -0.82", "As5 | -4.37 -0.01 4.33 | 0.03 0.02 -0.03 | 0.00 0.00 | -0.81 -0.81"]}, "curves_in_HSE06": {"columns": "x | Q in u½Å | the cell's energy in eV above its own minimum, of Ga_As–v_As(-2) | of Ga_As–v_As(-3). Brackets mark a point that the curve leaves out, as one charge's electrons are changing their state there or before it, and a dash one that wasn't obtained.", "points": ["-4.89 | -14.22 | 2.770 | –", "-2.99 | -8.69 | 1.326 | (2.262)", "-1.91 | -5.57 | 0.589 | (1.454)", "-0.93 | -2.70 | 0.142 | 0.701", "0.00 | 0.00 | 0.000 | 0.199", "0.25 | 0.73 | 0.010 | 0.114", "0.50 | 1.45 | 0.040 | 0.051", "0.75 | 2.18 | 0.089 | 0.013", "1.00 | 2.91 | 0.154 | 0.000", "1.82 | 5.30 | 0.460 | 0.149", "2.64 | 7.68 | (0.977) | 0.614", "3.45 | 10.03 | – | 1.412", "4.28 | 12.44 | – | 2.610"]}, "host_crystal": {"primitive_cell_Å": ["2.8340 -2.8341 0.0000", "-2.8340 0.0000 -2.8340", "2.8340 2.8341 0.0000"], "supercell_matrix": [[3, 6, 3], [3, 0, 3], [3, 0, -3]], "nearest_image_Å": 17, "means_over_directions_in_r²SCAN": {"optical_permittivity": 11.67, "static_permittivity": 13.6, "mean_longitudinal_optical_phonon_meV": 36}, "masses_of_one_band_and_valley_in_HSE06": {"electron": {"density_of_states": 0.061, "harmonic_mean": 0.061}, "hole": {"density_of_states": 0.58, "harmonic_mean": 0.13}}}, "notes_on_the_results": {"notes_with_values_in_HSE06_unless_they_name_another_method": ["This Ga_As–v_As(-2) lies 0.08 eV above the lowest that was found at that charge, though at one k-point that may only reflect how it's turned. The level between the two charges' lowest states is at 1.06 eV from the valence band's edge.", "Ga_As–v_As(-2) is never the lowest charge (a negative U), by at least 0.12 eV: -1 and -3 are equal at 1.18 eV from the valence band's edge.", "The search for starts, in HSE06 or r²SCAN, met a state well under its own lowest Ga_As–v_As(-3), at this charge or another, in which the host had rearranged further or another defect had formed. That state wasn't taken as a start.", "In HSE06 and DD-r²SCAN the carrier moves to other atoms on the way to the valence band, and the curves follow it. Its first orbital might give a lower barrier.", "In this host bonds that should be equal can come out slightly unequal. "]}, "run_times": ["HSE06 relaxation and search for lower electronic states in our DFT code, 3 runs (215 atoms): 29 to 39 s each on one H100.", "HSE06 in our DFT code: both charges' relaxations, the points of both curves, and the searches for lower electronic states (215 atoms): 253 s on one H100.", "HSE06 relaxation of the perfect supercell, and band edges in the primitive cell, in our DFT code (216 atoms): 13 s on one H200.", "HSE06 electron–phonon couplings with the band edges in our DFT code (215 atoms): 173 s on one H100.", "DD-r²SCAN in our DFT code: both charges' relaxations, the points of both curves, and the searches for lower electronic states (215 atoms): 320 s on one H100.", "DD-r²SCAN relaxation of the perfect supercell, and band edges in the primitive cell, in our DFT code (216 atoms): 17 s on one H100.", "HISS in our DFT code: both charges' relaxations, the points of both curves, and the searches for lower electronic states (215 atoms): 266 s on one H100.", "HISS relaxation of the perfect supercell, and band edges in the primitive cell, in our DFT code (216 atoms): 24 s on one H100.", "r²SCAN in our DFT code: both charges' relaxations, the points of both curves, and the searches for lower electronic states (215 atoms): 1,633 s on 32 vCPUs (Intel Xeon 6975P-C).", "r²SCAN relaxation of the perfect supercell, and band edges in the primitive cell, in our DFT code (216 atoms): 34 s on 32 vCPUs (AMD EPYC)."]}